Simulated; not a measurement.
{"defect": "Ge in place of In", "passivant": "H", "place": "3.7 Å into the bixbyite In₂O₃ from interface 1, bixbyite In₂O₃(001) under amorphous Al₂O₃", "stack": "amorphous Al₂O₃ on bixbyite In₂O₃(001)", "series": ["H beside an impurity on one In site of bixbyite In₂O₃ (at In38) in a stack of amorphous Al₂O₃ on bixbyite In₂O₃(001), by the impurity"], "model": "The clean cell has 230 atoms and is 10.2 × 10.2 Å in the plane. It repeats 15 Å of bixbyite In₂O₃ and 12 Å of amorphous Al₂O₃, with no vacuum. The periodic stack has 15 Å of bixbyite In₂O₃(001), at its own lattice, and 12 Å of amorphous Al₂O₃, with two abrupt interfaces and no hydrogen. The glass was melted and quenched between the crystal's faces, with springs to keep the crystal whole, on the learned potential NEP89, and then annealed on the learned potential PET-MAD, while a restraint kept the layers from polarising along the normal. This one was chosen from 8 that r²SCAN relaxed, by their energies, gaps, built-in fields and odd coordinations. r²SCAN aged it by keeping whichever of 140 local disturbances lowered it, and relaxed its atoms and its period. It is one model of many possible local structures. The disorder of so small a cell leaves a built-in field of about 0.5 V/nm in the film, in HSE06, which shifts its levels with depth.", "method": "Plane-wave PAW DFT in our DFT code, with waves that fade out about a cutoff of 510 eV and end at 561, the one k-point (¼, ¼, ¼) and 0.01 eV of Gaussian smearing. The meta-GGA r²SCAN and the screened hybrid HSE06 each relaxed all the atoms, at a fixed lattice. The learned potential PET-MAD, which knows no charge, relaxed 46 starts of the bare defect and 84 with the passivant, and proposed their forms. Rough neutral single points, and then the relaxed states' orbitals, suggested which charges could be stable with the Fermi level between about -0.2 and 2.9 eV on HSE06's scale below. No charge past ±4 was tried, nor past ±2 in a cell that differs from the clean one only by an O atom or an added H. r²SCAN relaxed the likeliest forms, and any that were built by rule, with the charge +1 or 0 when bare and +2 or 0 with the passivant. In each charge that the bare defect or the passivated one held, it also relaxed any new form among the lowest two that another learned potential found from those forms and 32 or more distortions. For the bare and the passivated defect that search had two rounds, whose starts and forms are counted together, repeats included. The second had more and other distortions, and handed up to twice as many forms to r²SCAN. HSE06 relaxed the lowest of them, and further starts. Each charge's lowest state was then solved again with a free spin and a search for lower electronic states. A charge counts only if it stays at the defect, and its periodic images are removed by this study's own solution of Komsa and Pasquarello's model for layered dielectrics. The single points are only of the charges that HSE06 holds. So small a cell can't show a shallow level. A layer's band edges are calculated apart, in the same functional on a k-mesh, and lined up by the potential at its inner atoms. They are the bulk material's, and lack a thin layer's confinement, though a monolayer's are those of the lone sheet. A crystal's have r²SCAN's shift from spin–orbit coupling, which nothing else has, and a glass's lie in the tails of its bands. No energy has vibrations or temperature.", "known_errors": "Against 10 measured activation energies of H₂'s reaction with dangling bonds and of the H's loss, with zero-point terms, HSE06 was 0.35 eV off on average (16% of their size). That missed our marks, but beat predicting no change between like cases. The others' mean misses were: HISS 0.36 eV (17%), r²SCAN 0.39 eV (18%). At the Si and Ge of a channel, its barriers counted from H₂ in the gas were on average 0.33 eV too low (21%), and its energies to free an H atom 0.48 eV too high (18%). Some of the measured barriers count from H₂ dissolved in the oxide, which could move that first error by 0.1 eV (6%) either way. Those are all in Si, SiGe, SiC or SiO₂, and no other material's, passivant's or step's energy was checked. r²SCAN's anharmonic X–H stretches were on average 2.6% from 12 measured ones, some of them on free surfaces. That failed our check, as it did no better between like cases than predicting no change. Against 10 measured levels of dangling bonds at Si and SiC under SiO₂, HSE06 was 0.58 eV off on average (28% of the gap). That failed our check, as it did no better between like cases than predicting no change. On Si its +1/0 levels were on average 0.31 eV too low (28%), and its 0/−1 levels 0.13 eV too high (12%). On SiC those of a C adatom over a second-layer C, which may not be the measured centre, were 2.01 eV too high (62%). Against 46 measured levels of main-group defects in bulk crystals, placed in the middle of such stacks' channels, HSE06 gave a value for 43, and was 0.13 eV off on average (7% of the gap). That missed our marks, but beat predicting no change between like cases. Against 24 measured levels of transition metals placed likewise, HSE06 was 0.18 eV off on average (13% of the gap). That passed our check. Against 9 measured levels in insulators, which are less surely assigned, HSE06 gave a value for 7, and was 0.54 eV off on average (8% of the insulator's calculated gap), mostly too low. That missed our marks, but beat predicting no change between like cases. Against 36 measured valence offsets at insulators, HSE06 was 0.73 eV off on average (36% of their size), mostly too low. That missed our marks, but beat predicting no change between like cases. HSE06's isotropic hyperfine couplings were a median of 22% from 9 measured ones. That missed our marks, but beat predicting no change between like cases. A 4×4 k-mesh moved r²SCAN's formation energies of seven defects by up to 0.03 eV (about 1%) in a stack on Si that is 12 Å wide, and a Si vacancy's by 0.18 eV (about 5%) in one of 11 Å. The search for forms had one round unless the method says two, and it can miss a lower one, above all in a glass. After one round, a harder search put some charge over 0.1 eV lower in r²SCAN in 18 of 70 random defects, by 0.55 eV on average (19% of those formation energies) and up to 1.3. After two, a third round did so in 8 of 50 others, by 0.47 eV on average (23% of those formation energies) and up to 1.0. A state with fewer than two unpaired electrons had our DFT code's light search for lower electronic states, and its standard one lowered none of 180 such states. In 139 defects, VASP's r²SCAN levels on the same structures differed by 0.02 eV on average (0.8% of the first layer's HSE06 gap). In 73 cases drawn at random, a wider search from another seed found a passivated form over 0.1 eV lower in r²SCAN for 21, by up to 3.44 eV (74% of its binding energy). In 69 cases, VASP's r²SCAN binding energy on the same structures differed by 0.03 eV on average (0.5%).", "notes": ["The lone interstitial: In HSE06's charge +1 it brings the new bond O84–H231.", "Bare: None of the other charges that were tried gave HSE06 a deep level in that range. This cell can't show a shallow level.", "With the passivant: In charge +2 the atoms ended in different forms in HSE06 and r²SCAN, so part of their difference is one of structure.", "With the passivant: Other charges were tried only in r²SCAN, which gave none that HSE06 took up. This cell can't show a shallow level.", "The interstitial H that some binding energies count from isn't at the named place in every charge. In HSE06 its charge +1 lies 3.9 Å into the bixbyite In₂O₃."], "conventions": "Edges, levels and orbitals count from each functional's own valence edge of bixbyite In₂O₃, where that layer comes nearest to the bare defect, though a lone interstitial inside that layer counts from the edge at its own place. A built-in field makes that edge vary with depth, which moves any energy that changes the charge. A binding energy is what it takes to remove the passivant, and a reaction energy is negative where passivation gives energy off. An energy at an edge or at mid-gap has the Fermi level there in bixbyite In₂O₃, and each defect in its lowest held charge. Atoms keep their numbers in the clean stack, added ones follow those, and z runs across the layers. Each near atom is at its periodic image nearest the defect, so a bond may cross the cell's edge. An IAO charge is an atom's charge in our DFT code's intrinsic atomic orbitals.", "band_edges_eV": {"HSE06": {"bixbyite In₂O₃": {"valence": 0.0, "conduction": 2.6}, "amorphous Al₂O₃": {"valence": -0.14, "conduction": 5.3}}, "HISS": {"bixbyite In₂O₃": {"valence": 0.0, "conduction": 3.55}, "amorphous Al₂O₃": {"valence": -0.22, "conduction": 6.29}}, "TASK": {"bixbyite In₂O₃": {"valence": 0.0, "conduction": 2.67}, "amorphous Al₂O₃": {"valence": -0.09, "conduction": 6.03}}, "r²SCAN": {"bixbyite In₂O₃": {"valence": 0.0, "conduction": 1.67}, "amorphous Al₂O₃": {"valence": -0.02, "conduction": 4.35}}, "G₀W₀ from HSE06, in the bulk crystal, on HSE06's scale, with no like correction to the defect's levels": {"known_error": "G₀W₀'s edges aren't shown to be better than the hybrids'. It has no vertex terms or vibrations, its gap of Si is 1.41 eV, or 26% over the 1.12 measured at room temperature, and a start from r²SCAN made seven crystals' gaps 6 to 15% narrower.", "bixbyite In₂O₃": {"valence": -0.86, "conduction": 2.54}}}, "binding_energy_eV": {"against a free H atom": {"at the valence edge": {"HSE06": 4.74, "HISS": 5.33, "r²SCAN": 3.95}, "at mid-gap": {"HSE06": 3.44, "HISS": 3.56, "r²SCAN": 3.12}, "at the conduction edge": {"HSE06": 2.14, "HISS": 1.78, "r²SCAN": 2.29}}, "against interstitial H, as found at one place 7.3 Å into the bixbyite In₂O₃": {"at the valence edge, where HSE06 gives that the charge +1": {"HSE06": -0.32, "r²SCAN": -0.36}, "at mid-gap, where HSE06 gives that the charge +1": {"HSE06": -0.32, "r²SCAN": -0.36}, "at the conduction edge, where HSE06 gives that the charge +1": {"HSE06": -0.32, "r²SCAN": -0.36}}}, "reaction_energy_at_mid-gap_eV": {"exchanging atoms with H₂ molecules": {"HSE06": -1.18, "HISS": -1.29, "r²SCAN": -0.79}}, "effect on the gap of bixbyite In₂O₃": {"bare, it has the charge +1 across the gap, as a fixed charge or an ionised donor; with the passivant, it has the charge +2 across the gap, as a fixed charge or an ionised donor": ["HSE06", "HISS", "r²SCAN"]}, "lowest_held_charges_as_the_Fermi_level_rises_through_that_gap": {"bare": {"HSE06": ["+1"], "HISS": ["+1"], "TASK": ["+1"], "r²SCAN": ["+1"]}, "passivated": {"HSE06": ["+2"], "HISS": ["+2"], "r²SCAN": ["+2"]}}, "charge_transition_levels_eV": {"bare": "No deep level was found.", "passivated": "No deep level was found."}, "agreement_of_the_functionals": {"spread_of_the_binding_energy_at_mid-gap": "0.44 eV, or 13% of HSE06's binding energy", "all_give_the_reaction_with_the_elements_one_sign": true, "all_give_one_effect_on_the_gap": true}, "bare_at_mid-gap_in_HSE06": [{"charge": "+1", "net_spin_moment_mu_B": 0, "atoms": [{"atom": "Ge231", "bonds_angstrom": {"O82": 1.889, "O98": 1.899, "O69": 1.907, "O87": 1.944, "O67": 2.044, "O103": 2.152}, "iao_charge": 1.52}], "new_bonds_angstrom": {"O67–Ge231": 2.04, "O69–Ge231": 1.91, "O82–Ge231": 1.89, "O87–Ge231": 1.94, "O98–Ge231": 1.9, "O103–Ge231": 2.15}, "largest_move_of_a_host_atom_angstrom": {"within 5 Å": 0.31, "beyond": 0.1}, "included_correction_for_periodic_images_eV": 0.06}], "passivated_in_HSE06": [{"charge": "+2", "net_spin_moment_mu_B": 0, "atoms": [{"atom": "Ge231", "bonds_angstrom": {"O98": 1.864, "O82": 1.886, "O87": 1.926, "O67": 1.967, "O69": 1.983, "O103": 2.07}, "iao_charge": 1.53}, {"atom": "H232", "bonds_angstrom": {"O69": 0.974}, "iao_charge": 0.37}, {"atom": "In30", "bonds_angstrom": {"O56": 2.071, "O67": 2.122, "O58": 2.143, "O52": 2.173, "O81": 2.177}, "iao_charge": 1.24, "iao_charge_in_the_clean_stack": 1.22}, {"atom": "O69", "bonds_angstrom": {"H232": 0.974, "Ge231": 1.983, "In26": 2.33}, "bond_angles_degrees": [78.7, 105.8, 146.1], "iao_charge": -0.73, "iao_charge_in_the_clean_stack": -0.82}, {"atom": "In37", "bonds_angstrom": {"O86": 2.11, "O81": 2.131, "O97": 2.148, "O103": 2.151, "O68": 2.175}, "iao_charge": 1.21, "iao_charge_in_the_clean_stack": 1.22}], "new_bonds_angstrom": {"O67–Ge231": 1.97, "O69–Ge231": 1.98, "O69–H232": 0.97, "O82–Ge231": 1.89, "O87–Ge231": 1.93, "O98–Ge231": 1.86, "O103–Ge231": 2.07}, "broken_bonds_angstrom": {"In30–O69": 2.73, "In37–O69": 2.63}, "largest_move_of_a_host_atom_angstrom": {"within 5 Å": 0.57, "beyond": 0.1}, "included_correction_for_periodic_images_eV": 0.25, "near_atoms_angstrom": {"O69": [0.43, -0.41, -0.78], "Ge231": [-1.14, -0.13, 0.4], "H232": [1.14, 0.13, -0.4], "O87": [-0.13, 1.22, 1.33], "O103": [0.02, -1.38, 1.57], "O82": [-2.06, 1.24, -0.51], "O67": [-1.97, -1.33, -0.93], "In42": [1.49, 0.22, 2.38], "In37": [1.5, -2.47, 0.45], "O70": [2.44, 1.31, -1.03], "O98": [-2.49, -0.73, 1.54], "In26": [1.55, 0.28, -2.7], "O86": [2.85, -0.99, 1.1], "In39": [1.55, 2.83, 0.29], "In30": [-0.71, -2.4, -2.26], "O81": [0.09, -3.63, -0.65], "O102": [2.79, 1.81, 1.68], "O58": [0.1, -0.99, -3.65], "In43": [-1.32, -2.34, 2.94], "In31": [-3.53, 0.21, -1.87], "In35": [4.08, 0.54, 0.3], "In33": [-3.51, -2.33, 0.31], "O68": [2.85, -3.3, -1.04], "O97": [2.44, -3.77, 1.87], "O52": [0.54, -3.76, -3.4], "O56": [-2.24, -3.32, -3.31]}}], "hydrogen's_vibrations_in_r²SCAN": {"charge": "+2", "stretches_with_only_that_bond's_atoms_moving_per_cm": [{"bond": "O69–H232", "length_angstrom": 0.979, "with_H": {"harmonic": 3446, "anharmonic_fundamental": 3200}, "with_D": {"harmonic": 2509, "anharmonic_fundamental": 2378}}], "harmonic_modes_of_its_H_with_all_other_atoms_held_per_cm": [721, 1069, 3349], "their_zero_point_energy_eV": {"H": 0.319, "D": 0.225}}, "higher_forms_with_the_passivant": {"charge +2": {"HSE06": [{"eV_higher": 0.03, "net_spin_moment_mu_B": 0, "new_bonds_angstrom": {"O67–Ge231": 1.99, "O69–Ge231": 1.87, "O82–Ge231": 1.89, "O87–Ge231": 1.95, "O98–Ge231": 2.02, "O98–H232": 0.98, "O103–Ge231": 1.99}, "broken_bonds_angstrom": {"In43–O98": 2.78}}], "r²SCAN": [{"eV_higher": 0.07, "net_spin_moment_mu_B": 0, "new_bonds_angstrom": {"O67–Ge231": 1.99, "O69–Ge231": 1.84, "O82–Ge231": 1.78, "O87–Ge231": 1.97, "O98–Ge231": 1.84, "O103–H232": 0.98}, "broken_bonds_angstrom": {"In43–O98": 2.65}}, {"eV_higher": 0.12, "net_spin_moment_mu_B": 0, "new_bonds_angstrom": {"O67–Ge231": 2.0, "O69–Ge231": 1.9, "O82–Ge231": 2.02, "O82–H232": 0.97, "O87–Ge231": 1.97, "O98–Ge231": 1.9, "O103–Ge231": 1.96}, "broken_bonds_angstrom": {"In31–O82": 2.57, "In36–O82": 2.56}}, {"eV_higher": 0.18, "net_spin_moment_mu_B": 0, "new_bonds_angstrom": {"O67–Ge231": 2.05, "O69–Ge231": 1.95, "O81–H232": 0.98, "O82–Ge231": 1.89, "O87–Ge231": 1.93, "O98–Ge231": 1.92, "O103–Ge231": 2.12}, "broken_bonds_angstrom": {"In32–O81": 2.77}}, {"eV_higher": 0.33, "net_spin_moment_mu_B": 0, "new_bonds_angstrom": {"In46–O117": 2.19, "O67–Ge231": 1.92, "O69–Ge231": 1.9, "O82–Ge231": 1.92, "O87–Ge231": 2.08, "O87–H232": 0.98, "O98–Ge231": 1.9, "O103–Ge231": 2.05}, "broken_bonds_angstrom": {"O117–Al121": 2.65}}, {"eV_higher": 0.54, "net_spin_moment_mu_B": 0, "new_bonds_angstrom": {"O67–Ge231": 2.14, "O67–H232": 0.99, "O69–Ge231": 1.95, "O82–Ge231": 1.86, "O87–Ge231": 1.89, "O98–Ge231": 1.94, "O103–Ge231": 1.99}, "broken_bonds_angstrom": {"In31–O67": 3.05, "In36–O82": 2.6}}]}}, "charges_tried_and_not_held_with_the_passivant": {"r²SCAN": {"0": "an electron lay in the stack's own empty states, wholly or in part"}}, "run_times": ["r²SCAN relaxation in our DFT code, 50 runs (230 to 231 atoms): 50 to 214 s each on 16 vCPUs (AMD EPYC, Intel Xeon).", "search of the defect's forms with the learned potential PET-MAD, 6 runs (230 to 231 atoms): 112 to 342 s each on 16 vCPUs (AMD EPYC, Intel Xeon).", "r²SCAN single point with a search for lower states in our DFT code, 6 runs (230 to 231 atoms): 100 to 210 s each on 16 vCPUs (AMD EPYC, Intel Xeon).", "r²SCAN rough single points on the proposed forms in our DFT code, 12 runs (230 to 231 atoms): 19 to 142 s each on 16 vCPUs (AMD EPYC, Intel Xeon).", "relaxations with a learned potential, and not DFT, 11 runs (230 to 231 atoms): 6 to 16 s each on one shared H100.", "HSE06 relaxation in our DFT code, 2 runs (230 to 231 atoms): 186 to 234 s each on 16 vCPUs (AMD EPYC).", "HSE06 single point with a search for lower states in our DFT code, 2 runs (230 to 231 atoms): 371 to 799 s each on 32 vCPUs (AMD EPYC, Intel Xeon).", "HSE06 relaxation in our DFT code, 8 runs (230 to 231 atoms): 11 to 24 s each on one H200.", "HSE06 single point with a search for lower states in our DFT code, 4 runs (230 to 231 atoms): 27 to 30 s each on one H200.", "HISS single point with a search for lower states in our DFT code (230 atoms): 41 s on one H200.", "HISS single point with a search for lower states in our DFT code, 2 runs (230 to 231 atoms): 462 to 729 s each on 32 vCPUs (AMD EPYC, Intel Xeon).", "TASK single point with a search for lower states in our DFT code, 2 runs (230 atoms): 94 to 106 s each on 16 vCPUs (AMD EPYC).", "r²SCAN displacements of hydrogen in our DFT code (231 atoms): 270 s on 16 vCPUs (AMD EPYC)."]}